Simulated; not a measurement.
{"formula": "TiTa2Si6", "space_group": "C222", "property": "Bader charges", "method": {"name": "r²SCAN, with Bader's analysis of the density", "program": "our DFT code", "known_error": "In our tests on over 100 crystals, our DFT code's and VASP's mean charges of an element differed by 0.01 e in the median, and by about 0.3 e at most, in perchlorates, where our DFT code's match a calculation with all the electrons."}, "notes": ["A Bader charge is not an oxidation state: in a salt it's usually smaller, and in an alloy it also counts how the atoms share the space.", "Our own script averages the atoms' charges, and gives any maximum of the density on a bond between two like atoms of a non-metal or metalloid to those atoms.", "Electrons between the atoms, as in an electride, count as an atom's unless the density has a maximum there.", "The values leave out spin–orbit coupling."], "values": {"mean_charges_e": {"Ti": 1.28, "Ta": 0.93, "Si": -0.52}, "mean_basin_volumes_Å3": {"Ti": 9.6, "Ta": 14.0, "Si": 15.1}}, "structure": {"cell": {"a": 4.745, "b": 8.251, "c": 6.556}, "sites": [["Ti", "2a", 0, 0, 0], ["Ta", "4k", 0.25, 0.25, 0.6659], ["Si", "4g", 0, 0.3441, 0], ["Si", "8l", 0.2438, 0.4205, 0.3307]], "relaxed_in": "r²SCAN", "starting_structure": "a calculated one from the Alexandria database"}, "ground_state": {"method": "r²SCAN", "program": "our DFT code", "energy_above_hull_meV_per_atom": 0, "magnetic_order": "none"}, "run_times": {"this_property": ["Our DFT code, r²SCAN single point with Bader charges (9 atoms, 756 k-points): 45 s on 4 vCPUs (AMD EPYC)."]}}